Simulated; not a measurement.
{"formula": "MoSeS", "space_group": "P6_3mc", "property": "point defect", "of": {"defect": "S on Se's site"}, "method": {"name": "HSE06 supercell at one k-point, with the atoms held where r²SCAN+rVV10 left them after a search in PBEsol, and corrected for its size", "program": "VASP 6.6.1, with our DFT code for the band gap and the permittivities, and pydefect 0.10.1 for the correction", "known_error": "This sort of defect wasn't checked systematically, but donors' levels deeper than 0.1 eV were 0.3 eV from measured ones on average, and anion vacancies' 0.5 eV."}, "notes": ["Charges from +2 to −2 were calculated, in a supercell of 54 atoms whose images lie 9.7 Å apart. There, at one mean-value k-point, away from Γ, VASP relaxed 13 defect structures with PBEsol, and then, with r²SCAN+rVV10, the best at each charge that the defect held. A relaxation stops, often at its first step in the second functional, once it is predicted to gain under 4 meV more in the first or 8 meV in the second, and that gain is counted. One that runs out of steps may have up to 50 meV left. The size correction (after Kumagai and Oba) uses a static permittivity of 6.4 to 15.8 by axis.", "VASP then ran HSE06 on one of the defect's structures and on the perfect cell, with the atoms held. Those are the states that were stable in r²SCAN or might become so, and the hybrid hasn't tested any other charge. The valence-band top is the perfect cell's highest level, moved by r²SCAN's step from its k-point to the true top, and the gap of 1.4 eV is HSE06's by our DFT code.", "An electron that might trap itself beside it wasn't sought. Only the nearest neighbours are listed, so longer bonds may be left out."], "caution": "The crystal's structure or ground state is in some doubt; see the notes after the results.", "structure": {"cell": {"a": 3.238, "c": 12.733}, "sites": [["Mo", "2b", "1/3", "2/3", 0], ["Se", "2b", "1/3", "2/3", 0.367], ["S", "2b", "1/3", "2/3", 0.6195]], "relaxed_in": "r²SCAN+rVV10", "starting_structure": "a calculated one from the Open Quantum Materials Database"}, "values": {"host_band_gap_eV": 1.36, "stable_charges": [0], "transition_levels": []}, "ground_state": {"method": "r²SCAN+rVV10", "program": "our DFT code", "energy_above_hull_meV_per_atom": 6, "magnetic_order": "none"}, "notes_on_the_results": {"notes": ["The defect is neutral at every Fermi level, with no level found in the gap. No positive state was found to be stable in the gap. No negative state was found to be stable in the gap.", "Counting from the valence-band top, the study from r²SCAN+rVV10's energies, in the same gap, has no level in the gap.", "At a charge of 0, it has 3 Mo at 2.40 Å, where Se had 3 Mo at 2.52 Å.", "The remaining notes are on the crystal's structure and ground state.", "At its size, the gap in r²SCAN+rVV10 is typically 20 to 40% too narrow, by our tests, and can be under half the real one."]}, "run_times": {"this_property": ["Our DFT code, r²SCAN single point, 2 runs (6 atoms): 5 s (98 k-points) and 7 s (432 k-points) on 4 vCPUs (AMD EPYC).", "Our DFT code, r²SCAN single point with band energies, 4 runs (6 atoms): from 6 s (243 k-points, bands at 4 k-points) to 13 s (300 k-points, bands at 124 k-points) on 4 vCPUs (AMD EPYC), summing to 35 s.", "Our DFT code, HSE06 single point with band energies (6 atoms, 243 k-points, bands at 1 k-point): 30 s on 16 vCPUs (AMD EPYC).", "Our DFT code, HSE06 single point (6 atoms, 243 k-points): 23 s on 16 vCPUs (AMD EPYC).", "Our DFT code, r²SCAN DFPT Γ-point phonons, permittivity and Born charges with their ground state (6 atoms, 243 k-points, further k-points of its own for the field's response): 23 s on 16 vCPUs (AMD EPYC).", "pydefect, finite-size charge corrections, 12 runs: 2 to 3 s each on 4 vCPUs, summing to 28 s.", "Its runs, timed or not, include those on the perfect crystal, and the semilocal search for the defect's structures."]}}